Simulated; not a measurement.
{"formula": "CsW2O6", "space_group": "Fd-3m", "property": "relaxed structure and formation energy", "method": {"name": "r²SCAN", "program": "dft", "known_error": "On oxides and halides in our tests, it missed measured formation enthalpies by 0.07 eV per atom and volumes by 1% on average. Its competing phases and elements may have used any of our builds. Put on one zero, their energies agreed within 0.13 meV per atom in nine of ten, but about one magnetic run in fifty ended in another state."}, "notes": ["A learned potential took the relaxation's first steps, and DFT finished it. No distortion of lower symmetry was looked for, except any that an order of spins or orbitals brings, so the crystal may be unstable against one.", "The values with spin–orbit coupling rest on a further run, with no atom moved and the spins started along c. All the others leave it out.", "The hull is built from a list of measured and predicted phases of these elements, in the same method. Most of those were relaxed by a learned potential and then loosely by DFT, which in a few left the potential's cell as it was.", "In our tests the cohesive energies of 22 transition metals missed by 0.4 eV per atom on average, and a compound carries its elements' errors in proportion.", "The states at the Fermi level are averaged over about 0.1 eV.", "The formation energy is relative to bcc Cs, bcc W and O₂ molecules.", "Our list of phases has no other structure of this formula, so none was compared.", "Without a U, r²SCAN can turn an insulating oxide or halide with moments into a metal.", "r²SCAN can give a metal moments that are too large, or that the real one lacks, and can choose the wrong order."], "caution": "Some of these results are doubtful; see the notes after them.", "structure": {"origin_choice": 2, "cell": {"a": 10.332}, "sites": [["Cs", "8a", 0.125, 0.125, 0.125], ["W", "16d", 0.5, 0.5, 0.5], ["O", "48f", 0.4404, 0.125, 0.125]], "relaxed_in": "r²SCAN", "before_relaxation": {"source": "a calculated one from the Materials Project", "space_group": "Fd-3m", "origin_choice": 2, "cell": {"a": 10.361}, "sites": [["Cs", "8a", 0.125, 0.125, 0.125], ["W", "16d", 0.5, 0.5, 0.5], ["O", "48f", 0.4403, 0.125, 0.125]]}}, "values": {"formation_energy_eV_per_atom": -2.345, "energy_above_hull_meV_per_atom": 28, "cohesive_energy_eV_per_atom": 6.09, "band_gap_eV": 0.0, "states_at_fermi_level_per_eV_per_atom": 0.49, "unenhanced_sommerfeld_coefficient_mJ_per_K2_per_mol_of_atoms": 1.17, "density_g_per_cm3": 7.19, "volume_Å3_per_atom": 15.32, "magnetic_order": "ferromagnetic", "kind_of_order_is_decided_in_this_method": true, "net_moment_μB_per_formula_unit": 1.0, "formation_energy_with_spin_orbit_eV_per_atom": -2.339, "band_gap_with_spin_orbit_eV": 0.0, "states_at_fermi_level_with_spin_orbit_per_eV_per_atom": 0.44, "dimensions_of_bonding": 3, "is_polar": false, "nearest_neighbours_Å": {"W–O": 1.93, "Cs–O": 3.26}, "neighbours": {"Cs": "18 O (6 at 3.26 and 12 at 3.71 Å)", "W": "6 O at 1.93 Å [WO₆ octahedron]", "O": "2 W at 1.93 Å (143° apart) and 3 Cs (1 at 3.26 and 2 at 3.71 Å)"}, "shortest_distances_of_other_pairs_Å": {"W–W": 3.65}, "lowest_mixture_of_other_formulas": [{"formula": "CsW3O9", "space_group": "P6/mmm", "share_of_atoms": 0.825, "formation_energy_eV_per_atom": -2.395, "structure_is_from": "the Materials Project"}, {"formula": "Cs2WO4", "space_group": "Pnma", "share_of_atoms": 0.167, "formation_energy_eV_per_atom": -2.377, "structure_is_from": "the Materials Project"}, {"formula": "W", "share_of_atoms": 0.008}], "energy_above_that_mixture_meV_per_atom": 28}, "notes_on_the_results": {"notes": ["Through its 6 O, W shares corners with 6 W (W–O–W 143°). That count leaves out Cs.", "The relaxed crystal is itself among the listed phases, one from the Materials Project, and the Materials Project or the COD lists a sample in its space group.", "The W ions lie on a symmetry axis and, by a rough count from the net moment, may have their d level partly filled. Uniform strains that split it led to no clearly lower state, but no run started from a Jahn–Teller distortion that alternates from ion to ion. So r²SCAN could have missed a gap that needs such a distortion, or an order of the orbitals or charges."]}, "run_times": {"relaxation_and_ground_state": ["r²SCAN single point, 11 runs (18 atoms): from 6 s (5×5×5 k-mesh, light settings) to 23 s (8×8×8 k-mesh, spin-polarised) on 4 vCPUs, summing to 2.3 min.", "r²SCAN single point, 7 runs (spin-polarised): from 6 s (18 atoms, 5×5×5 k-mesh, light settings) to 18 s (36 atoms, 64 k-points, light settings) on 16 vCPUs (AMD EPYC), summing to 87 s.", "r²SCAN relaxation, 4 runs (spin-polarised): from 5 s (18 atoms, 5×5×5 k-mesh, 5 steps) to 86 s (36 atoms, 108 k-points, 6 steps) on 16 vCPUs, summing to 3.7 min.", "r²SCAN single point (18 atoms, 4×4×4 k-mesh, spin-polarised, light settings): 17 s on 16 vCPUs (Intel Xeon).", "r²SCAN single point with band energies, 2 runs (18 atoms, 8×8×8 k-mesh, spin-polarised): 19 s (bands at 10 k-points) and 36 s (bands at 47 k-points) on 4 vCPUs.", "r²SCAN single point with density of states (18 atoms, 4×4×4 k-mesh, 8×8×8 k-mesh for the density of states, spin-polarised): 20 s on 4 vCPUs (Intel Xeon 6975P-C).", "r²SCAN+SOC single point with density of states (18 atoms, 4×4×4 k-mesh, 8×8×8 k-mesh for the density of states): 8.0 min on 4 vCPUs (Intel Xeon 6975P-C).", "Together these used 2.2 vCPU-hours."]}}